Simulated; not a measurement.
{"formula": "RbAg2HfF8", "space_group": "C2/m", "property": "refractive index and optical absorption", "method": {"name": "r²SCAN by independent particles, moved to HSE06's gap, without excitons, local fields, phonons or spin–orbit coupling", "program": "dft", "known_error": "We have no test on magnets, and in our tests on 54 other crystals with direct gaps over 1.2 eV, it missed the refractive index measured below the gap by 3% on average."}, "notes": ["The onsets share the error of HSE06's gap. We have no test on such magnets, and in our tests on 44 magnetic insulators of 3d metals HSE06 missed the measured gap by 0.7 eV on average.", "Coordinates of k are in the reciprocal axes of the conventional cell.", "The remaining notes are on the crystal's structure and ground state.", "r²SCAN can choose the wrong magnetic order, or give one to a crystal that really has none."], "caution": "Some of these results are doubtful; see the notes after them.", "structure": {"cell": {"a": 8.007, "b": 7.141, "c": 7.928, "beta": 102.74}, "sites": [["Rb", "2a", 0, 0, 0], ["Ag", "4i", 0.4587, 0, 0.771], ["Hf", "2c", 0, 0, 0.5], ["F", "4i", 0.2566, 0, 0.5307], ["F", "4i", 0.3399, 0, 0.0036], ["F", "8j", 0.0217, 0.193, 0.6861]], "relaxed_in": "r²SCAN", "starting_structure": "a calculated one from the Alexandria database"}, "values": {"refractive_index_at_long_wavelengths": 1.89, "electronic_permittivity": 3.58, "refractive_index_at_589_nm": 1.39, "refractive_index_at_589_nm_by_polarisation": {"along c": 1.16, "along b": 1.45, "perpendicular to the bc plane": 1.52}, "birefringence_at_long_wavelengths": 0.91, "birefringence_at_589_nm": 0.364, "abbe_number": null, "onset_of_direct_absorption_at_1_per_μm_eV": 0.95, "onset_above_band_gap_eV": 0.0, "onset_of_direct_absorption_at_10_per_μm_eV": 1.02, "direct_absorption_at_589_nm_per_μm": 0.091, "efficiency_of_an_ideal_solar_cell_0.5_μm_thick_by_direct_absorption_percent": 13.7}, "ground_state": {"method": "r²SCAN", "program": "dft", "energy_above_hull_meV_per_atom": 92, "magnetic_order": "ferromagnetic", "kind_of_order_is_decided_in_this_method": false}, "notes_on_the_results": {"notes": ["Every transition is moved up by 0.60 eV, which makes the least direct gap 0.95 eV, as in HSE06. That is also its band gap.", "The transition across r²SCAN's least direct gap, at the zone-boundary point k = (1, 0, 0), is weak: its Kane energy 2|p|²/m is 0.06 eV, as a mean over polarisations. No transition at that point up to 3.0 eV higher has a mean Kane energy of 1 eV. But absorption is strong just above that gap, so the transition across the least direct gap doesn't describe the edge.", "The polarisations' onsets lie close together: their spread, from where one reaches 1 per μm to where all do, is 0.07 eV.", "Up to 8 eV, the mean ε₂, smoothed by 0.1 eV, has peaks of 7.2 at 1.1 eV, 0.24 at 1.9 eV, 1.7 at 3.6 eV and 0.73 at 4.5 eV.", "Light of 589 nm lies above the direct gap, so the index there is the real part of a complex one, which we haven't tested and which can change fast with the wavelength. The mean index rises by 0.1218 from 656 to 486 nm, for an Abbe number of 3.2, which doesn't count, since the crystal absorbs at or near those wavelengths.", "Sunlight (AM1.5G) offers 50.9 mA/cm² above the band gap of 0.95 eV, of which a film 500 nm thick on a mirror, with no reflection at its front, absorbs 23.2. With only the radiative loss of a perfect absorber with that gap, a film's efficiency would be 13.7%. That is as uncertain as the absorption near the edge.", "The shift exceeds the gap that it corrects, so the strength of the absorption near the edge is uncertain. Where that absorption is strong, the index is uncertain too, even at long wavelengths. In a magnet one shift for all transitions is crude, and those within an ion's own shell, which colour many such crystals, are missing.", "The remaining notes are on the crystal's structure and ground state.", "The magnetic order is undecided, since the lowest states are too close to rank with confidence.", "In r²SCAN, a gap as narrow as this crystal's is often half the real one, or less."]}, "run_times": {"this_property": ["HSE06 single point with band energies, 2 runs (12 atoms, 45 k-points, bands at 8 k-points, spin-polarised): 51 to 78 s each on 16 vCPUs (Intel Xeon).", "PBEsol+U single point, 2 runs (12 atoms, 12 k-points, spin-polarised): 6 to 9 s each on 4 vCPUs (Intel Xeon).", "PBEsol+U search for the lowest filling of the orbitals (12 atoms, 12 k-points, spin-polarised, light settings): 34 s on 4 vCPUs (Intel Xeon).", "r²SCAN single point with independent-particle optics (12 atoms, 192 k-points, 114 bands, k·p interpolation between the k-points, spin-polarised): 70 s on 16 vCPUs (Intel Xeon).", "r²SCAN single point with independent-particle optics (12 atoms, 192 k-points, 1 k-point for the optics, 20 empty bands, spin-polarised): 35 s on 16 vCPUs (Intel Xeon).", "Together these used 66 vCPU-minutes."]}}